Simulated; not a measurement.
{"formula": "Cu2In2TeS3", "space_group": "C2", "property": "point defect", "of": {"defect": "F on Te's site"}, "method": {"name": "r²SCAN supercell at one k-point, searched from several starting structures in PBEsol, corrected for its size, and set against HSE06's band edges", "program": "VASP 6.6.1, with our DFT code for the band edges and the permittivity, and pydefect 0.10.1 for the correction"}, "notes": ["Charges from +1 to −1 were calculated, in a supercell of 48 atoms whose images lie 10.7 Å apart. There, at one mean-value k-point, away from Γ, VASP relaxed nine defect structures with PBEsol, and then, with r²SCAN, the best at each charge that the defect held. A relaxation stops, often at its first step in the second functional, once it is predicted to gain under 4 meV more in the first or 8 meV in the second, and that gain is counted. One that runs out of steps may have up to 50 meV left. The size correction (after Kumagai and Oba) uses a static permittivity of 11.4 to 12.5 by axis, from our DFT code's perturbation theory with r²SCAN. That functional gives this crystal a direct gap of only 0.34 eV, so the permittivity is a rough one, from a coarse k-mesh that avoids the points of high symmetry.", "F₂ is taken as no richer than at 1000 K and 1 bar, and all else is at 0 K.", "The remaining notes are on the crystal's structure and ground state.", "r²SCAN puts Cu's and Ag's filled d levels too high, so such a compound's gap is typically 0.6 to 1.1 eV too narrow, and can close."], "caution": "Some of these results are doubtful; see the notes after them.", "values": {"host_band_gap_eV": 1.04, "stable_charges": [1, -1], "further_charges_may_be_stable": true, "transition_levels": [{"charges": "+1/-1", "above_valence_band_eV": 0.98, "below_conduction_band_eV": 0.06}], "formation_energy_with_fermi_level_at_valence_band_top_eV": {"+1": 0.28, "-1": 2.25}, "formation_energy_with_fermi_level_in_mid_gap_eV": 0.8, "growth_for_these_energies": {"favours_the_defect": "most", "chemical_potentials_from_elements_at_0_K_eV": {"F": -3.59, "Te": -0.51}, "in_equilibrium_with": ["the phases into which the crystal would decompose, in its place", "elemental Cu", "solid CuInTe₂ from the Materials Project", "solid InF₃ from the Materials Project", "solid InTe (structure by analogy)"]}}, "structure": {"cell": {"a": 12.778, "b": 5.715, "c": 5.678, "beta": 116.22}, "sites": [["Cu", "4c", 0.1382, 0, 0.415], ["In", "4c", 0.1297, 0.4597, 0.8648], ["Te", "2a", 0, 0.7695, 0], ["S", "2b", 0, 0.1974, 0.5], ["S", "4c", 0.2498, 0.7282, 0.7255]], "relaxed_in": "r²SCAN", "starting_structure": "a calculated one from the Open Quantum Materials Database"}, "ground_state": {"method": "r²SCAN", "program": "our DFT code", "energy_above_hull_meV_per_atom": 29, "magnetic_order": "none"}, "notes_on_the_results": {"notes": ["Aligned by the mean electrostatic potential, HSE06's valence-band top lies 0.59 eV below r²SCAN's, and its conduction-band bottom 0.10 eV above r²SCAN's, whose gap is 0.35 eV with the supercell's settings. These values leave out spin–orbit coupling, which narrows the ground state's gap by 0.02 eV. Unless it is said below, a deep level stays put while those edges move, so its depth changes by that edge's shift.", "The level (+1/−1) takes more than one electron at once, but there the charge 0 lies 0.05 eV higher by a hydrogen-like estimate, so near that a negative U isn't shown.", "At a charge of +1, it has 2 In at 2.17 Å, where Te had 2 Cu at 2.59 Å and 2 In at 2.76 Å (of which 2 Cu are now 3.58 Å away), and lies 1.0 Å off the site. At a charge of −1, it has 1 In at 2.13 Å and 1 Cu at 2.14 Å, where Te had 2 Cu at 2.59 Å and 2 In at 2.76 Å (of which 1 Cu is now 3.32 Å away and 1 In is now 3.24 Å away), and lies 1.2 Å off the site, and 2 In atoms have moved 0.6 to 0.7 Å towards the defect's site.", "These energies put the crystal 29 meV per atom above its competing phases of other formulas, which is within the functional's error, so it is taken as level with them, which narrows the chemical potentials' range or fixes them.", "The level (+1/−1) lies so near the conduction-band bottom that the charge −1 may not be stable. Only the nearest neighbours are listed, so longer bonds may be left out."], "on_the_method": {"known_error": "Twenty donors' levels were 0.15 eV from measured ones on average, but the seven deeper than 0.1 eV were 0.4 off and the worst 1.4; formation energies were 0.5 eV off for Schottky and Frenkel pairs, nearly all in halides, and a like calculation of neutral oxygen vacancies was 0.8 eV off."}}, "run_times": {"this_property": ["Our DFT code, r²SCAN single point (8 atoms, 48 k-points): 7 s on 4 vCPUs (Intel Xeon 6975P-C).", "Our DFT code, HSE06 single point (8 atoms, 75 k-points): 71 s on 16 vCPUs (AMD EPYC).", "Our DFT code, r²SCAN single point with band energies (8 atoms, 5×5×5 k-mesh, bands at 4 k-points): 12 s on 4 vCPUs (AMD EPYC).", "Our DFT code, r²SCAN DFPT permittivity and Born charges with their ground state (8 atoms, 48 k-points): 5.6 min on 4 vCPUs (Intel Xeon 6975P-C).", "Our DFT code, r²SCAN DFPT Γ-point phonons with their ground state (8 atoms, 48 k-points): 58 min on 4 vCPUs (Intel Xeon 6975P-C).", "pydefect, finite-size charge corrections, 11 runs: 2 to 3 s each on 4 vCPUs (Intel Xeon), summing to 24 s.", "Its runs, timed or not, include those on the perfect crystal, and any on an element, but not those behind its hull of competing phases."]}}